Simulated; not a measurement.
{"formula": "KCuF6", "space_group": "R-3m", "property": "refractive index and optical absorption", "method": {"name": "r²SCAN by independent particles, moved to HSE06's gap, without excitons, local fields, phonons or spin–orbit coupling", "program": "dft", "known_error": "In our test on pyrite, in which so large a shift was set by d levels, this method put the edge of absorption over 1 eV too high."}, "notes": ["The onsets share the error of HSE06's gap. In our one test on a compound with trivalent Cu, Ag or Au, the mixed-valent AgO, HSE06's gap was a few tenths of an eV narrower than the measured one, though it often overstates other metals' gaps between d levels.", "Coordinates of k are in the reciprocal axes of the conventional cell.", "The remaining notes are on the crystal's structure and ground state.", "In our tests on oxides and fluorides of Cu or Ag that is beyond divalent, the gap in r²SCAN was typically 45 to 65% narrower than HSE06's, which may itself be too wide."], "caution": "Some of these results are doubtful; see the notes after them.", "values": {"refractive_index_at_long_wavelengths": 1.97, "electronic_permittivity": 3.88, "refractive_index_at_589_nm": 2.2, "refractive_index_at_589_nm_by_polarisation": {"across c": 2.17, "along c": 2.27}, "birefringence_at_long_wavelengths": 0.075, "birefringence_at_589_nm": 0.104, "abbe_number": null, "onset_of_direct_absorption_at_1_per_μm_eV": 2.77, "onset_above_band_gap_eV": 0.21, "onset_of_direct_absorption_at_10_per_μm_eV": 2.99, "direct_absorption_at_589_nm_per_μm": 0, "efficiency_of_an_ideal_solar_cell_0.5_μm_thick_by_direct_absorption_percent": 7.7}, "structure": {"cell": {"a": 5.263, "c": 14.118}, "sites": [["K", "3a", 0, 0, 0], ["Cu", "3b", 0, 0, 0.5], ["F", "18h", 0.1571, 0.8429, 0.4277]], "relaxed_in": "r²SCAN", "starting_structure": "a guess, made by putting other elements into a known structure and scaling its cell"}, "ground_state": {"method": "r²SCAN", "program": "dft", "energy_above_hull_meV_per_atom": 45, "magnetic_order": "none"}, "notes_on_the_results": {"notes": ["The shift to HSE06's gap, of 1.50 eV, is probably set by d or f levels. It would then be false for the other transitions, and this spectrum far from the real one.", "Every transition is moved up by 1.50 eV, which makes the least direct gap 2.59 eV, as in HSE06. The band gap in HSE06 is 2.56 eV, and without phonons nothing is absorbed between the two.", "The transition across r²SCAN's least direct gap, at the zone-boundary point k = (0, 0.5, 1), is forbidden or nearly so: its Kane energy 2|p|²/m is under 0.01 eV. The first transition at that point whose mean Kane energy is 1 eV or more lies 2.56 eV higher.", "The polarisations' onsets lie close together: their spread, from where one reaches 1 per μm to where all do, is 0.07 eV.", "Up to 10 eV, the mean ε₂, smoothed, has peaks of 9.6 at 3.5 eV and 9.8 at 5.6 eV.", "The mean index rises by 0.2951 from 656 to 486 nm, for an Abbe number of 4.1, which doesn't count, since the crystal absorbs at or near those wavelengths.", "Sunlight (AM1.5G) offers 5.5 mA/cm² above the band gap of 2.56 eV, of which a film 500 nm thick on a mirror, with no reflection at its front, absorbs 3.7. With only the radiative loss of a perfect absorber with that gap, a film's efficiency would be 7.7%. That is as uncertain as the absorption near the edge.", "The shift exceeds the gap that it corrects, so the strength of the absorption near the edge is uncertain.", "If this gap lies between the filled and the empty d levels of Cu, HSE06 may overstate it, since in pyrite it sets such levels over 1 eV farther apart than GW does (Zhang and Jiang, 2021, Front. Chem. 9, 747972). The onsets would then be too high, and the index too low.", "In hindsight, the test on AgO probably shows no error of HSE06's.", "The remaining notes are on the crystal's structure and ground state.", "The crystal's relaxation began in space group R-3 with 8 atoms in the primitive cell, and ended within 0.03 Å of the higher symmetry of space group R-3m."]}, "run_times": {"this_property": ["HSE06 single point with band energies (8 atoms, 5×5×5 k-mesh, bands at 2 k-points): 15 s on 16 vCPUs (AMD EPYC).", "r²SCAN single point with independent-particle optics, 2 runs (8 atoms, 162 k-points): 10 s (1 k-point for the optics, 11 empty bands) and 2.1 min (25 empty bands) on 4 vCPUs (AMD EPYC).", "Together these used 13 vCPU-minutes."]}}